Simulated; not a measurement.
{"guest": "C", "face": "CoSi₂(111)", "about": "C in place of Si, from the face inwards. That bears on whether it gathers at the face of a growing film of CoSi2, or is buried in it. The face was cut from the crystal with a = 5.35 Å, with Si outermost. ", "method": "Plane-wave PAW DFT in VASP 6.6.1, with its usual datasets at 450 eV. rev-vdW-DF2 made the structures, from the proposals of the learned potential PET-MAD. RPBE, BEEF-vdW and r²SCAN+rVV10 are single points on those, with all lengths scaled to each one's own lattice. The face is an ideal one, in a small cell with no other defect, and energies are electronic unless they say otherwise. The slab is Co16Si32, 10.7 Å thick with its lowest 12 atoms held, in a cell of 0.50 nm² by 24.3 Å. Its k-mesh is 3×3 for structures and 5×5 for energies, which are extrapolated from a Gaussian smearing of 0.2 eV, and have a dipole correction. The slab's runs have no spin, and each state was tested for a magnet from one start in rev-vdW-DF2. Against rev-vdW-DF2's, lengths are +0.7% in RPBE, +0.2% in BEEF-vdW, -0.7% in r²SCAN+rVV10. The guest is counted from CH4 less 2 H2, in the gas, and the atom that it replaces from solid Si, which needn't be in equilibrium with this compound.", "search": "One Si atom was replaced in each of 4 of its planes. At each site, PET-MAD relaxed 32 starts up to 1.5 Å off the site, and DFT the lowest one or two that stayed within 2.4 Å of it and left the other atoms on theirs. Any structure in which whole planes of the film had slid was set aside, even if lower, since these values are for the unfaulted film. The guest may be lower between the atoms, on top of the face, or where a neighbour has filled the site, none of which is sought here, and nor is any barrier.", "known_errors": ["Our check against measurements, mostly quoted ones, had only lone atoms in pure metals, with no halogen and only two on a lattice site. It added the interstitials' zero-point energies. For the deepest H's energy against the enthalpy of solution in the bulk, in 14 cases (H), rev-vdW-DF2 was off by a mean 0.11 eV (24% of their mean size), and by 21% in the changes between them, which met our mark. The first figure is 42% in RPBE, 52% in BEEF-vdW and 23% in r²SCAN+rVV10. For the face's state against the deepest, beside the enthalpy of segregation, in 15 cases (C, S, Si and H), rev-vdW-DF2 was off by a mean 0.29 eV (23% of their mean size), and by 56% in the changes between them, which missed our mark. The first figure is 25% in RPBE, 25% in BEEF-vdW and 30% in r²SCAN+rVV10. Those on a lattice site were off by 0.70 eV (50%) and 0.75 eV (79%), against measurements that we had marked beforehand as weak.", "In random samples, the differences between a case's states and tops moved by a mean 0.01 eV (1% of their mean size) and at most 0.10 eV, in 174 cases, with two more k-points each way in rev-vdW-DF2. Lone atoms' formation energies then moved by a mean 0.01 eV (1% of their mean size) and at most 0.14 eV, in 171 cases. The Bader charges' grid wasn't tested.", "Our DFT code, a second code with its own datasets, differed on the energies between states and tops by a mean 0.02 eV (1% of their mean size) and at most 0.14 eV, in 122 cases, and in r²SCAN+rVV10 by a mean 0.02 eV (1% of their mean size) and at most 0.15 eV, in 122 cases. It didn't repeat the formation energies.", "On lattice sites, a larger slab moved those differences in rev-vdW-DF2 by a mean 0.11 eV (13% of their mean size) and at most 0.53 eV, in 18 cases, and the formation energies by a mean 0.09 eV (5% of their mean size) and at most 0.59 eV, in 20 cases.", "Between the atoms, a larger slab moved those differences in rev-vdW-DF2 by a mean 0.08 eV (4% of their mean size) and at most 0.37 eV, in 9 cases, and the formation energies by a mean 0.05 eV (4% of their mean size) and at most 0.20 eV, in 9 cases.", "With three times the starts, on the same potential, 1 of 119 states and 1 of 15 tops were new or over 0.05 eV lower."], "sites": [{"site_under_the_outermost_atoms_Å": 0.0, "the_guest_lies": "in the site", "formation_energy_eV": {"rev-vdW-DF2": 3.66, "RPBE": 3.86, "BEEF-vdW": 3.64, "r²SCAN+rVV10": 3.88, "range": "0.24 eV, 6% of their mean size", "signs": "agree"}, "energy_over_that_at_6.1_Å_eV": {"rev-vdW-DF2": -0.41, "RPBE": -0.59, "BEEF-vdW": -0.57, "r²SCAN+rVV10": -0.63, "range": "0.22 eV, 40% of their mean size", "signs": "agree"}, "in_rev-vdW-DF2": {"move_off_the_site_Å": 0.66, "height_over_the_clean_face's_outermost_atoms_Å": -0.33, "nearest_neighbours_Å": {"Co": [1.81, 1.81], "Si": [2.03]}, "bader_charge_e": -0.86, "largest_move_of_a_film_atom_Å": 0.21, "it_and_its_neighbours_Å": "C 0.00 0.00 -0.33; Co 1.74 0.39 -0.65; Co -1.74 0.39 -0.65; Si 0.00 1.66 -1.51"}}, {"site_under_the_outermost_atoms_Å": 1.5, "the_guest_lies": "in the site", "formation_energy_eV": {"rev-vdW-DF2": 3.98, "RPBE": 4.36, "BEEF-vdW": 4.09, "r²SCAN+rVV10": 4.41, "range": "0.43 eV, 10% of their mean size", "signs": "agree"}, "energy_over_that_at_6.1_Å_eV": {"rev-vdW-DF2": -0.1, "RPBE": -0.08, "BEEF-vdW": -0.11, "r²SCAN+rVV10": -0.1, "range": "0.03 eV, of values near zero", "signs": "agree"}, "in_rev-vdW-DF2": {"move_off_the_site_Å": 0.77, "height_over_the_clean_face's_outermost_atoms_Å": -1.44, "nearest_neighbours_Å": {"Co": [1.93, 2.01, 2.01, 2.01], "Si": [2.13, 2.14]}, "bader_charge_e": -1.14, "largest_move_of_a_film_atom_Å": 0.91, "it_and_its_neighbours_Å": "C 0.00 0.00 -1.44; Co -0.52 1.83 -1.10; Co -0.62 0.41 -3.30; Co -1.94 -0.34 -1.05; Co 1.68 -0.81 -0.67; Si -0.33 -1.70 -0.20; Si 1.36 -0.69 -2.94"}}, {"site_under_the_outermost_atoms_Å": 4.5, "the_guest_lies": "in the site", "formation_energy_eV": {"rev-vdW-DF2": 3.92, "RPBE": 4.29, "BEEF-vdW": 4.05, "r²SCAN+rVV10": 4.39, "range": "0.47 eV, 11% of their mean size", "signs": "agree"}, "energy_over_that_at_6.1_Å_eV": {"rev-vdW-DF2": -0.16, "RPBE": -0.15, "BEEF-vdW": -0.15, "r²SCAN+rVV10": -0.12, "range": "0.04 eV, 28% of their mean size", "signs": "agree"}, "in_rev-vdW-DF2": {"move_off_the_site_Å": 0.77, "height_over_the_clean_face's_outermost_atoms_Å": -4.53, "nearest_neighbours_Å": {"Co": [1.94, 1.97, 1.99, 2.04], "Si": [2.16, 2.19]}, "bader_charge_e": -1.07, "largest_move_of_a_film_atom_Å": 0.85, "it_and_its_neighbours_Å": "C 0.00 0.00 -4.53; Co -0.42 1.85 -4.14; Co -1.89 -0.35 -4.12; Co 1.73 -0.77 -3.90; Co -0.67 0.38 -6.42; Si 1.27 -0.73 -6.12; Si -0.27 -1.69 -3.17"}}, {"site_under_the_outermost_atoms_Å": 6.1, "the_guest_lies": "in the site", "formation_energy_eV": {"rev-vdW-DF2": 4.08, "RPBE": 4.44, "BEEF-vdW": 4.21, "r²SCAN+rVV10": 4.51, "range": "0.43 eV, 10% of their mean size", "signs": "agree"}, "in_rev-vdW-DF2": {"move_off_the_site_Å": 0.48, "height_over_the_clean_face's_outermost_atoms_Å": -6.3, "nearest_neighbours_Å": {"Co": [1.98, 1.98, 1.99, 2.02], "Si": [2.22, 2.36, 2.36]}, "bader_charge_e": -0.96, "largest_move_of_a_film_atom_Å": 0.71, "it_and_its_neighbours_Å": "C 0.00 0.00 -6.30; Co -1.64 0.94 -6.90; Co 1.87 0.53 -6.68; Co 0.48 -1.89 -6.68; Co 0.64 -0.37 -4.42; Si -1.31 0.76 -4.67; Si -1.48 -1.24 -7.66; Si 0.33 1.90 -7.66"}}], "doubts": ["Some of these results are doubtful; see the notes after them."], "notes_on_the_results": {"doubts": ["The state at 1.5 Å has a whole plane of the film shifted sideways by 0.3 Å, so its energy may depend on the slab's size.", "The state at 4.5 Å has a whole plane of the film shifted sideways by 0.4 Å, so its energy may depend on the slab's size.", "The state at 4.5 Å isn't the lowest that was found. A structure with whole planes of the film slid sideways lies 0.05 eV lower, in rev-vdW-DF2 on the structures' mesh, and such structures weren't sought for themselves.", "The state at 6.1 Å has a whole plane of the film shifted sideways by 0.3 Å, so its energy may depend on the slab's size."]}, "run_times": ["rev-vdW-DF2 single points on a crystal at several volumes in VASP, 2 runs (2 to 3 atoms): 390 to 395 s each on 16 vCPUs (AMD EPYC).", "RPBE single points on a crystal at several volumes in VASP, 2 runs (2 to 3 atoms): 23 to 37 s each on 16 vCPUs (AMD EPYC).", "BEEF-vdW single points on a crystal at several volumes in VASP, 2 runs (2 to 3 atoms): 395 to 445 s each on 16 vCPUs (AMD EPYC).", "r²SCAN+rVV10 single points on a crystal at several volumes in VASP, 2 runs (2 to 3 atoms): 148 to 367 s each on 16 vCPUs (AMD EPYC).", "a search with the learned potential PET-MAD, 6 runs (48 atoms): 49 to 145 s each on 16 vCPUs (AMD EPYC).", "rev-vdW-DF2 relaxation of a slab in VASP, with the learned potential PET-MAD choosing the steps, 9 runs (48 atoms): 300 to 946 s each on 16 vCPUs (AMD EPYC, Intel Xeon).", "rev-vdW-DF2 single point on a slab in VASP, with Bader's charges by critic2, 5 runs (48 atoms): 348 to 617 s each on 16 vCPUs (AMD EPYC).", "RPBE, BEEF-vdW and r²SCAN+rVV10 single points on a slab in VASP, 5 runs (48 atoms): 1,521 to 2,237 s each on 16 vCPUs (AMD EPYC).", "rev-vdW-DF2 test for spin in VASP, 5 runs (48 atoms): 543 to 737 s each on 16 vCPUs (AMD EPYC, Intel Xeon).", "rev-vdW-DF2 relaxation of a molecule, and its single points in four functionals, in VASP, 2 runs (2 to 5 atoms): 132 to 153 s each on 16 vCPUs (AMD EPYC)."]}